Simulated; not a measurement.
{"formula": "Ca3Cu4Zn2", "space_group": "C2/m", "property": "relaxed structure and formation energy", "method": {"name": "r²SCAN", "program": "dft", "known_error": "On alloys and other crystals with few anions or none in our tests, it missed measured formation enthalpies by 0.05 eV per atom and volumes by 1.5% on average. Its competing phases and elements may have used any of our builds. Put on one zero, their energies agreed within 0.13 meV per atom in nine of ten, but about one magnetic run in fifty ended in another state."}, "notes": ["A learned potential took the relaxation's first steps, and DFT finished it. No distortion of lower symmetry was looked for, except any that an order of spins or orbitals brings, so the crystal may be unstable against one.", "The hull is built from a list of measured and predicted phases of these elements, in the same method. Most of those were relaxed by a learned potential and then loosely by DFT, which in a few left the potential's cell as it was.", "In our tests the cohesive energies of 22 transition metals missed by 0.4 eV per atom on average, and a compound carries its elements' errors in proportion.", "The states at the Fermi level are averaged over about 0.1 eV.", "A label such as Ca1 counts that element's sites, in the structure's order.", "The formation energy is relative to fcc Ca, fcc Cu and hcp Zn."], "structure": {"cell": {"a": 10.496, "b": 4.274, "c": 8.33, "beta": 108.91}, "sites": [["Ca", "2a", 0, 0, 0], ["Ca", "4i", 0.3649, 0, 0.3069], ["Cu", "4i", 0.093, 0, 0.4287], ["Cu", "4i", 0.2714, 0, 0.9363], ["Zn", "4i", 0.3351, 0, 0.6715]], "relaxed_in": "r²SCAN", "before_relaxation": {"source": "a calculated one from the Alexandria database", "space_group": "C2/m", "cell": {"a": 10.537, "b": 4.373, "c": 8.356, "beta": 109.02}, "sites": [["Ca", "2a", 0, 0, 0], ["Ca", "4i", 0.3634, 0, 0.308], ["Cu", "4i", 0.09, 0, 0.4246], ["Cu", "4i", 0.2714, 0, 0.9361], ["Zn", "4i", 0.3361, 0, 0.6701]]}}, "values": {"formation_energy_eV_per_atom": -0.145, "energy_above_hull_meV_per_atom": 43, "cohesive_energy_eV_per_atom": 2.9, "band_gap_eV": 0.0, "states_at_fermi_level_per_eV_per_atom": 0.48, "unenhanced_sommerfeld_coefficient_mJ_per_K2_per_mol_of_atoms": 1.12, "density_g_per_cm3": 4.75, "volume_Å3_per_atom": 19.64, "magnetic_order": "none", "dimensions_of_bonding": 3, "is_polar": false, "nearest_neighbours_Å": {"Cu–Cu": 2.49, "Cu–Zn": 2.5, "Ca–Cu": 2.92}, "neighbours": {"Ca1": "8 Cu (2 at 3.06, 4 at 3.13 and 2 at 3.38 Å) and 4 Zn at 3.46 Å", "Ca2": "8 Cu at 2.92 to 3.32 Å, 4 Zn (2 at 3.04, 1 at 3.09 and 1 at 3.15 Å) and 1 Ca at 3.53 Å", "Cu1": "3 Zn (2 at 2.50 and 1 at 2.69 Å), 1 Cu at 2.59 Å and 6 Ca at 3.00 to 3.38 Å", "Cu2": "2 Cu at 2.49 Å, 1 Zn at 2.50 Å and 6 Ca at 2.92 to 3.13 Å", "Zn": "4 Cu (3 at 2.50 and 1 at 2.69 Å) and 6 Ca at 3.04 to 3.46 Å"}, "shortest_distances_of_other_pairs_Å": {"Zn–Zn": 3.55}, "lowest_mixture_of_other_formulas": [{"formula": "Ca3Cu3Zn", "space_group": "Cmcm", "share_of_atoms": 0.491, "formation_energy_eV_per_atom": -0.159, "structure_is_by_analogy": true}, {"formula": "CaCu5", "space_group": "P6/mmm", "share_of_atoms": 0.281, "formation_energy_eV_per_atom": -0.115, "structure_is_from": "the Materials Project"}, {"formula": "CaZn2", "space_group": "Imma", "share_of_atoms": 0.228, "formation_energy_eV_per_atom": -0.318, "structure_is_from": "the Materials Project"}], "energy_above_that_mixture_meV_per_atom": 37}, "notes_on_the_results": {"notes": ["The crystal lies 43 meV per atom above another structure of this formula, one from OQMD in space group C2/m too but with its atoms arranged differently. That structure has a formation energy of −0.188 eV per atom and 19.7 Å³ per atom, and is listed with 9 atoms in its primitive cell. On its own mesh of k-points, that structure's gap is zero in r²SCAN.", "No lower state came from starting with parallel spins."]}, "run_times": {"relaxation_and_ground_state": ["The learned potential PET-MAD, first guess at the structure, which DFT may not use (9 atoms): 12 s on 4 vCPUs (Intel Xeon).", "r²SCAN single point, 2 runs (9 atoms): 12 s (60 k-points, spin-polarised) and 13 s (192 k-points, light settings) on 4 vCPUs (AMD EPYC).", "r²SCAN single point, 3 runs (9 atoms): from 6 s (480 k-points) to 19 s (192 k-points, spin-polarised, light settings) on 16 vCPUs, summing to 34 s.", "r²SCAN relaxation, 2 runs (9 atoms): 8 s (240 k-points, 5 steps) and 19 s (480 k-points, 4 steps) on 16 vCPUs (AMD EPYC).", "r²SCAN single point with band energies (9 atoms, 240 k-points, bands at 369 k-points): 11 s on 16 vCPUs (AMD EPYC).", "Together these used 22 vCPU-minutes."]}}